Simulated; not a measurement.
{"material": "amorphous SiO₂/largely crystalline HfO₂ with an oxide layer of 50% B and 50% Dy", "family": "dipole layers between amorphous silica and largely crystalline hafnia", "design": {"dopant": "B", "codopant": "Dy", "share": 50}, "added_cations_1e14_per_cm2": {"B": 3.63, "Dy": 3.63}, "method": "Learned potentials made this structure. NEP89 quenched the two films, and PET-MAD relaxed them, and then, with every mass set to 25 u, melted the middle of the stack at 5000 K, held it at 3200 K for 4.5 ps, cooled it to 1400 K in 9 ps and then to 100 K, and relaxed it. r²SCAN in our DFT code at 500 eV (PAW, Γ point, dipole correction) then relaxed it for up to 12 steps, towards 0.12 eV/Å. Atoms tagged 0 stayed where the potentials put them, and those tagged 2 moved as one body. The undoped stacks' and crystalline oxides' values were calculated beforehand in our DFT code, with the same PAW files. A threshold shift is the vacuum step of a blank, which is the same stack with a layer of HfO₂, less this stack's. The learned potential is poor for open 4f shells, so it melted Y in place of Dy, and only the DFT relaxation tells the two apart. There Dy is trivalent, with its 4f electrons held in the core, so their levels are left out of the gap.", "check_against_measurements": "This method missed its check: for six elements, differences between mean shifts were 0.32 V off, where 0.25 was allowed and predicting no change gives 0.44. That supports a large change's direction, and not its size. The other quantities are unchecked. No measured shift was compared for B. Measured with Dy alone, in other stacks: about −0.25 V from a 1 nm cap, of which an unknown share reached the interface (Van Elshocht et al., Journal of Vacuum Science and Technology B 27, 209, 2009).", "limits": "There is no silicon channel, gate metal or fixed charge, and the layer was put at the interface by hand. The potentials have no explicit long-range electrostatics. PET-MAD's energies favour large dipoles more than r²SCAN's do, so it probably exaggerates differences between layers. The slab's free faces can set its gap. The melt's height is fixed by an assumed volume for each oxide, which the added thickness mostly repeats.", "note": "This is one small glass. Its step scatters from glass to glass by 0.6 to 1.2 V, depending on the layer, so only the mean of many is a prediction. A state's shares are as our DFT code divides it among the atoms, and another division would give other shares.", "caution": "Some of these results are doubtful; see the notes after them.", "zero_of_the_shifts": "The blank only adds HfO₂ to HfO₂, which should shift nothing, yet its vacuum step lies 0.26 ± 0.05 V from that of the stack with no layer, for an unknown cause. So the zero of these shifts is unsure by about that much, and those from the blank were mostly more negative than the measured ones.", "threshold_shift_of_all_cells_V": {"mean": -0.361, "standard_error": 0.077, "cells": 128, "mean_from_the_stack_with_no_layer": -0.097}, "r2SCAN": {"vacuum_step_hafnia_less_silica_eV": -1.529, "slab_gap_eV": 4.235, "highest_filled_state_shares": {"O": 0.95, "Si": 0.02, "Hf": 0.02, "Dy": 0.01, "B": 0.0}, "lowest_empty_state_shares": {"O": 0.4, "Si": 0.0, "Hf": 0.6, "Dy": 0.0, "B": 0.0}, "threshold_shift_V": -0.021, "largest_force_left_eV_per_angstrom": 0.08, "dopants": {"B": {"effective_coordination_number": 2.74, "oxygen_bond_angstrom": 1.344, "share_of_its_oxygens_on_Si": 0.36, "share_of_its_oxygens_on_Hf": 0.45}, "Dy": {"effective_coordination_number": 5.26, "oxygen_bond_angstrom": 2.245, "share_of_its_oxygens_on_Si": 0.2, "share_of_its_oxygens_on_Hf": 0.8}}, "Si_O_Si_bridges": 44, "oxygens_on_one_Si": 8, "O_O_bonds": 0}, "structure_from_the_learned_potentials": {"cell_angstrom": [10.5, 10.5, 29.0], "elements": "O O Si O O O O O O O Si O O O Si Si O O Si Si O O Si Si O O Si O Si Si O Si Si Si Si Si O Si Si O Si O Si O O O O O Si O O O O O O Si O O O O O O O Si O O Si O O O O O Hf O O Hf O O O O O Hf Hf Hf O Hf O O O O Hf O O O Hf O O Hf Hf O O O O O O O Hf O O O Hf Hf Hf O O O O O O O O Hf O O O Hf Hf Hf O Hf O Hf O O Hf O O O O Hf Hf Hf O O O Dy Dy O O Dy B B O B B Dy O O O O O O O O", "tags": "01011101001011010000100101111100011100000000010100001111011111011111100021121221221111222221221111221121121221112112212122112112122221121122122111111111111111111111", "positions_angstrom": [[8.918, 8.432, 8.335], [3.474, 10.267, 12.327], [9.775, 1.052, 7.101], [8.026, 10.136, 10.121], [10.176, 8.305, 10.579], [5.737, 0.626, 11.11], [4.837, 8.443, 7.933], [8.915, 7.29, 15.974], [6.283, 1.078, 8.549], [0.777, 1.049, 6.514], [6.88, 7.639, 12.198], [5.702, 6.305, 5.504], [1.12, 0.115, 10.795], [4.901, 6.743, 9.926], [7.134, 6.383, 6.377], [2.445, 9.767, 11.152], [3.78, 4.45, 5.25], [2.109, 9.531, 5.389], [1.842, 8.138, 6.23], [5.511, 2.351, 7.903], [5.362, 0.406, 13.822], [2.535, 3.349, 7.203], [4.111, 5.93, 5.9], [7.738, 3.864, 10.292], [6.579, 3.515, 7.68], [6.823, 7.559, 17.982], [0.541, 1.316, 9.882], [3.684, 5.208, 11.506], [7.976, 6.674, 14.76], [8.714, 8.644, 9.932], [4.159, 5.885, 7.524], [8.142, 3.76, 7.402], [2.794, 3.078, 8.772], [0.521, 3.071, 12.287], [2.152, 5.213, 10.881], [8.477, 4.075, 13.189], [8.94, 2.442, 6.802], [2.239, 0.499, 6.087], [9.228, 8.556, 6.744], [8.087, 7.658, 5.975], [5.133, 6.892, 8.367], [8.111, 5.044, 6.377], [3.501, 2.99, 5.939], [4.367, 2.756, 8.972], [4.866, 2.257, 6.429], [10.453, 2.375, 10.933], [2.849, 6.98, 5.581], [6.195, 4.479, 10.337], [3.508, 9.333, 8.262], [3.264, 0.193, 7.368], [6.653, 6.576, 7.919], [2.259, 8.384, 7.799], [7.691, 7.695, 10.773], [1.132, 4.506, 11.893], [7.943, 1.592, 16.276], [5.151, 10.285, 12.354], [0.204, 7.961, 6.287], [2.308, 4.389, 9.519], [7.622, 2.255, 10.44], [6.038, 6.246, 12.24], [5.772, 8.812, 12.244], [1.749, 2.196, 12.933], [8.663, 4.085, 8.913], [6.941, 0.853, 10.046], [3.395, 9.635, 9.836], [8.472, 4.488, 11.59], [5.207, 5.584, 11.026], [1.887, 1.846, 9.198], [9.828, 3.161, 13.356], [9.102, 10.183, 6.492], [2.8, 1.732, 5.156], [9.939, 0.973, 8.721], [10.347, 8.031, 23.417], [5.098, 10.351, 20.188], [3.677, 2.154, 18.876], [6.847, 2.783, 23.42], [6.885, 10.204, 18.263], [1.6, 4.076, 23.791], [3.347, 1.308, 22.03], [5.112, 4.705, 20.043], [10.345, 9.282, 21.834], [3.347, 2.781, 23.417], [6.644, 8.724, 19.637], [10.36, 9.22, 19.684], [6.525, 2.231, 18.766], [3.089, 4.046, 16.096], [8.597, 1.637, 23.844], [3.347, 6.558, 22.032], [6.848, 6.558, 22.031], [8.595, 9.326, 23.792], [8.597, 5.445, 22.319], [3.484, 6.25, 15.905], [10.348, 6.56, 22.028], [1.596, 1.635, 23.842], [8.357, 1.105, 18.539], [4.809, 7.812, 19.558], [1.784, 0.083, 16.05], [10.371, 4.12, 19.721], [3.347, 8.032, 23.419], [5.097, 1.635, 23.843], [1.524, 0.0, 20.135], [10.275, 5.321, 18.104], [10.346, 1.309, 22.031], [1.599, 7.591, 15.991], [7.315, 5.025, 17.964], [5.098, 6.885, 23.844], [1.785, 1.189, 18.108], [6.846, 9.281, 21.835], [10.346, 4.032, 21.837], [8.726, 0.056, 20.186], [8.633, 6.709, 18.083], [3.542, 0.026, 15.117], [6.848, 8.03, 23.418], [1.641, 7.962, 19.677], [1.292, 2.733, 19.454], [5.093, 4.076, 23.792], [8.594, 4.077, 23.794], [1.898, 2.689, 16.862], [6.847, 1.308, 22.032], [8.862, 2.807, 19.404], [8.599, 6.885, 23.844], [5.097, 0.195, 22.319], [10.249, 0.263, 18.014], [1.615, 5.22, 20.201], [3.347, 4.032, 21.834], [3.192, 3.904, 19.705], [7.011, 4.021, 19.624], [1.596, 0.196, 22.316], [3.5, 2.155, 14.565], [5.097, 5.446, 22.319], [5.096, 9.326, 23.792], [8.596, 0.197, 22.318], [6.847, 4.03, 21.836], [10.294, 8.08, 17.968], [5.094, 0.844, 18.36], [1.595, 9.326, 23.79], [8.597, 5.26, 20.224], [8.588, 7.972, 19.775], [3.347, 9.28, 21.834], [10.347, 2.782, 23.42], [3.296, 9.051, 19.822], [1.596, 5.446, 22.319], [1.596, 6.885, 23.844], [3.292, 10.182, 18.179], [7.198, 3.222, 13.615], [0.059, 9.114, 16.085], [5.882, 2.333, 14.956], [3.151, 4.973, 18.024], [5.028, 3.854, 16.244], [5.49, 6.001, 17.067], [8.612, 0.838, 15.489], [2.504, 2.84, 13.881], [6.535, 6.323, 15.325], [2.917, 7.461, 15.587], [0.88, 7.724, 10.882], [1.546, 6.536, 18.049], [9.255, 10.489, 14.845], [1.807, 8.381, 11.672], [8.718, 5.372, 14.119], [3.61, 8.536, 15.109], [7.863, 7.729, 13.483], [1.309, 6.524, 10.412], [2.284, 4.116, 14.278], [4.897, 0.738, 16.368]]}, "structure_after_r2SCAN": {"cell_angstrom": [10.5, 10.5, 29.0], "elements": "O O Si O O O O O O O Si O O O Si Si O O Si Si O O Si Si O O Si O Si Si O Si Si Si Si Si O Si Si O Si O Si O O O O O Si O O O O O O Si O O O O O O O Si O O Si O O O O O Hf O O Hf O O O O O Hf Hf Hf O Hf O O O O Hf O O O Hf O O Hf Hf O O O O O O O Hf O O O Hf Hf Hf O O O O O O O O Hf O O O Hf Hf Hf O Hf O Hf O O Hf O O O O Hf Hf Hf O O O Dy Dy O O Dy B B O B B Dy O O O O O O O O", "tags": "01011101001011010000100101111100011100000000010100001111011111011111100021121221221111222221221111221121121221112112212122112112122221121122122111111111111111111111", "positions_angstrom": [[8.918, 8.432, 8.335], [3.486, 10.282, 12.325], [9.775, 1.052, 7.101], [8.032, 10.133, 10.123], [10.175, 8.3, 10.583], [5.727, 0.636, 11.066], [4.837, 8.443, 7.933], [8.937, 7.35, 15.872], [6.283, 1.078, 8.549], [0.777, 1.049, 6.514], [6.861, 7.638, 12.139], [5.702, 6.305, 5.504], [1.111, 0.118, 10.788], [4.906, 6.73, 9.925], [7.134, 6.383, 6.377], [2.435, 9.78, 11.157], [3.78, 4.45, 5.25], [2.109, 9.531, 5.389], [1.842, 8.138, 6.23], [5.511, 2.351, 7.903], [5.457, 0.373, 13.754], [2.535, 3.349, 7.203], [4.111, 5.93, 5.9], [7.75, 3.863, 10.288], [6.579, 3.515, 7.68], [6.884, 7.562, 17.865], [0.535, 1.326, 9.882], [3.694, 5.184, 11.494], [7.971, 6.737, 14.685], [8.718, 8.642, 9.927], [4.159, 5.885, 7.524], [8.142, 3.76, 7.402], [2.794, 3.078, 8.772], [0.53, 3.094, 12.258], [2.166, 5.228, 10.859], [8.519, 4.124, 13.152], [8.94, 2.442, 6.802], [2.239, 0.499, 6.087], [9.228, 8.556, 6.744], [8.087, 7.658, 5.975], [5.133, 6.892, 8.367], [8.111, 5.044, 6.377], [3.501, 2.99, 5.939], [4.367, 2.756, 8.972], [4.866, 2.257, 6.429], [10.435, 2.382, 10.926], [2.849, 6.98, 5.581], [6.204, 4.461, 10.334], [3.508, 9.333, 8.262], [3.264, 0.193, 7.368], [6.653, 6.576, 7.919], [2.259, 8.384, 7.799], [7.686, 7.674, 10.727], [1.119, 4.531, 11.847], [8.017, 1.6, 16.13], [5.17, 10.273, 12.298], [0.204, 7.961, 6.287], [2.315, 4.405, 9.497], [7.638, 2.252, 10.442], [6.05, 6.233, 12.224], [5.731, 8.787, 12.132], [1.766, 2.2, 12.857], [8.663, 4.085, 8.913], [6.957, 0.857, 10.033], [3.38, 9.619, 9.841], [8.512, 4.509, 11.553], [5.214, 5.564, 11.017], [1.889, 1.852, 9.209], [9.87, 3.216, 13.36], [9.102, 10.183, 6.492], [2.8, 1.732, 5.156], [9.939, 0.973, 8.721], [10.396, 7.995, 23.276], [5.148, 10.315, 20.053], [3.732, 2.124, 18.794], [6.896, 2.748, 23.279], [6.934, 10.193, 18.127], [1.649, 4.041, 23.651], [3.396, 1.272, 21.889], [5.163, 4.69, 19.894], [10.394, 9.247, 21.693], [3.396, 2.746, 23.277], [6.7, 8.719, 19.499], [10.417, 9.22, 19.541], [6.579, 2.22, 18.606], [3.175, 4.077, 15.963], [8.646, 1.602, 23.703], [3.396, 6.523, 21.891], [6.897, 6.522, 21.891], [8.644, 9.291, 23.651], [8.646, 5.41, 22.178], [3.528, 6.272, 15.795], [10.397, 6.525, 21.887], [1.645, 1.6, 23.701], [8.41, 1.098, 18.388], [4.847, 7.789, 19.37], [1.842, 0.08, 15.934], [10.418, 4.116, 19.58], [3.396, 7.996, 23.278], [5.146, 1.6, 23.702], [1.578, -0.01, 19.999], [10.329, 5.328, 17.968], [10.395, 1.274, 21.89], [1.647, 7.615, 15.864], [7.36, 5.032, 17.838], [5.147, 6.85, 23.703], [1.852, 1.177, 17.958], [6.895, 9.246, 21.694], [10.395, 3.997, 21.696], [8.771, 0.053, 20.04], [8.689, 6.715, 17.957], [3.587, 0.036, 14.98], [6.897, 7.995, 23.278], [1.691, 7.954, 19.542], [1.33, 2.739, 19.265], [5.142, 4.041, 23.651], [8.642, 4.042, 23.653], [2.039, 2.671, 16.716], [6.896, 1.273, 21.891], [8.912, 2.803, 19.246], [8.648, 6.85, 23.703], [5.146, 0.16, 22.178], [10.305, 0.252, 17.863], [1.661, 5.209, 20.06], [3.396, 3.996, 21.693], [3.238, 3.893, 19.564], [7.069, 4.004, 19.475], [1.645, 0.161, 22.176], [3.602, 2.155, 14.385], [5.146, 5.411, 22.178], [5.145, 9.29, 23.651], [8.644, 0.161, 22.178], [6.896, 3.995, 21.695], [10.354, 8.08, 17.838], [5.146, 0.831, 18.234], [1.644, 9.291, 23.649], [8.647, 5.244, 20.088], [8.646, 7.97, 19.644], [3.396, 9.245, 21.694], [10.396, 2.746, 23.279], [3.351, 9.034, 19.681], [1.645, 5.411, 22.178], [1.645, 6.85, 23.703], [3.348, 10.162, 18.043], [7.249, 3.261, 13.564], [0.106, 9.131, 15.957], [5.935, 2.319, 14.87], [3.215, 4.978, 17.895], [5.098, 3.863, 16.138], [5.511, 6.024, 17.026], [8.73, 0.9, 15.334], [2.579, 2.849, 13.756], [6.54, 6.387, 15.267], [2.964, 7.482, 15.457], [0.884, 7.741, 10.892], [1.598, 6.54, 17.905], [9.4, 10.58, 14.683], [1.783, 8.414, 11.713], [8.733, 5.444, 14.05], [3.658, 8.547, 14.96], [7.841, 7.795, 13.417], [1.36, 6.566, 10.406], [2.382, 4.131, 14.138], [4.919, 0.753, 16.256]]}, "notes_on_the_results": {"known_limit": "Where our DFT code holds a lanthanide's 4f shell in the core, it uses pslibrary's PAW files with an added f projector. That projector was set by agreement with VASP, so a repeat in VASP isn't wholly independent. "}, "run_times": ["melt and quench of 2 cells with the learned potential PET-MAD, 64 runs (164 atoms): 2,063 to 5,415 s each on 4 vCPUs (AMD EPYC, Intel Xeon).", "r²SCAN relaxation in our DFT code, 128 runs (164 atoms): 121 to 945 s each on 16 vCPUs (AMD EPYC, Intel Xeon).", "HSE06 single point in our DFT code, 4 runs (164 atoms): 488 to 1,310 s each on 16 vCPUs (AMD EPYC, Intel Xeon)."]}